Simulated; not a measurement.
{"formula": "NdAuSb", "space_group": "P6_3/mmc", "property": "Mössbauer parameters", "of": {"nucleus": "197Au"}, "method": {"name": "r²SCAN", "program": "our DFT code", "known_error": "Those of linear gold(I) were 11 to 38% too small, and those of square-planar gold(III) up to 1.9 mm/s off, most of all where the measured one is near zero."}, "notes": ["Spin–orbit coupling is left out, which can move the gradients at and beside Au and Sb. In our tests it moved some heavy elements' by next to nothing, and Bi's in Bi₂Se₃ by over half.", "The line was fitted to shifts from −1.47 to +2.45 mm/s, so one outside that range may be further off.", "The remaining notes are on the crystal's structure and ground state.", "Nd is calculated as trivalent, with its 4f electrons held in the core, so their moment and levels are left out. Its PAW file is pslibrary's, regenerated with an added f projector that was set by agreement with VASP.", "The ground state's values with spin–orbit coupling are our DFT code's without it, plus the changes that VASP finds in r²SCAN, since our DFT code can't add it with our PAW files that hold 4f electrons in the core."], "caution": "The crystal's structure or ground state is in some doubt; see the notes after the results.", "structure": {"cell": {"a": 4.621, "c": 16.819}, "sites": [["Nd", "2a", 0, 0, 0], ["Nd", "2b", 0, 0, 0.25], ["Au", "4f", "1/3", "2/3", 0.1618], ["Sb", "4f", "1/3", "2/3", 0.6103]], "relaxed_in": "r²SCAN", "starting_structure": "a measured one from the Crystallography Open Database"}, "values": {"sites": {"Au": {"isomer_shift_mm_per_s": null, "quadrupole_splitting_mm_per_s": -0.56, "Vzz_1e21_V_per_m2": -5.24, "asymmetry": 0, "Vzz_axis": "along c (towards a neighbouring Au)"}}}, "ground_state": {"method": "r²SCAN", "program": "our DFT code", "energy_above_hull_meV_per_atom": 2, "magnetic_order_without_4f_moments": "none"}, "notes_on_the_results": {"notes": ["The parameters are for atoms at rest. Velocities are for the γ ray of 77.3 keV. The splitting has the sign of eQVzz, for the ground level's tabulated quadrupole moment Q of +547 mb (Stone, IAEA, INDC(NDS)-0833, 2021).", "At Au the isomer shift comes out as +3.10 mm/s.", "By Löwdin's projections in our DFT code, Au's d orbitals hold 9.64 electrons, and dxy + dx²−y² − (dxz + dyz)/2 − dz² is −0.06, with z along the axis of Vzz. These counts move charge from anions to cations, so they compare only between sites with like neighbours, and to about 0.03 electron. A positive imbalance makes Vzz more positive, but uneven p orbitals, which aren't counted, often outweigh it.", "The isomer shift is against a source in Pt, from the density at the nucleus by a straight line that is fitted to the measured shifts of 12 sites. It misses those by nearly a fifth of their range, so the shift isn't given as a value. Any hyperfine field from the 4f moments of Nd is left out.", "The remaining notes are on the crystal's structure and ground state.", "The ground state's bands, in r²SCAN, touch or overlap only slightly, and that functional can close a real gap."]}, "run_times": {"this_property": ["Our DFT code, r²SCAN single point with electric field gradients (12 atoms, 784 k-points): 72 s on 4 vCPUs (Intel Xeon).", "Our DFT code, r²SCAN single point with electric field gradients on a coarser k-mesh as a check (12 atoms, 363 k-points): 23 s on 4 vCPUs (Intel Xeon).", "Our DFT code, r²SCAN single point (12 atoms, 363 k-points): 30 s on 4 vCPUs (AMD EPYC).", "Together these used 8.3 vCPU-minutes."]}}